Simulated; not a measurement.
{"formula": "KAc5Se8", "space_group": "I-4", "property": "relaxed structure and formation energy", "method": {"name": "r²SCAN+rVV10", "program": "dft", "known_error": "On compounds with a large volume per atom in our tests, it missed measured formation enthalpies by 0.06 eV per atom and volumes by 1.7% on average."}, "notes": ["A learned potential took the relaxation's first steps, and DFT finished it. No distortion of lower symmetry was looked for, except any that an order of spins or orbitals brings, so the crystal may be unstable against one.", "The values with spin–orbit coupling rest on a further run, with no atom moved. All the others leave it out.", "The hull is built from a list of measured and predicted phases of these elements, in the same method. Most of those were relaxed by a learned potential and then loosely by DFT, which in a few left the potential's cell as it was.", "A label such as Ac1 counts that element's sites, in the structure's order.", "The formation energy is relative to bcc K, fcc Ac and trigonal Se.", "Our list of phases has no other structure of this formula, so none was compared.", "Actinium has no stable isotope, so this crystal is radioactive.", "The gap in r²SCAN+rVV10 is typically 20 to 30% too narrow, by our tests.", "With spin–orbit coupling a gap in r²SCAN+rVV10 is usually too narrow, so it needn't be nearer the real one than the gap without."], "structure": {"cell": {"a": 9.402, "c": 9.345}, "sites": [["K", "2a", 0, 0, 0], ["Ac", "2c", 0, 0.5, 0.25], ["Ac", "8g", 0.1306, 0.2521, 0.6289], ["Se", "8g", 0.0754, 0.1788, 0.3085], ["Se", "8g", 0.0774, 0.3316, 0.9511]], "relaxed_in": "r²SCAN+rVV10", "before_relaxation": {"source": "a calculated one from the Alexandria database", "space_group": "I-4", "cell": {"a": 9.455, "c": 9.408}, "sites": [["K", "2a", 0, 0, 0], ["Ac", "2c", 0, 0.5, 0.25], ["Ac", "8g", 0.1306, 0.2524, 0.6288], ["Se", "8g", 0.0756, 0.1794, 0.3095], ["Se", "8g", 0.0781, 0.3329, 0.9506]]}}, "values": {"formation_energy_eV_per_atom": -2.332, "energy_above_hull_meV_per_atom": 0, "cohesive_energy_eV_per_atom": 5.31, "band_gap_eV": 2.42, "gap_is_direct": true, "least_direct_gap_eV": 2.42, "density_g_per_cm3": 7.26, "volume_Å3_per_atom": 29.51, "magnetic_order": "none", "formation_energy_with_spin_orbit_eV_per_atom": -2.326, "band_gap_with_spin_orbit_eV": 2.24, "least_direct_gap_with_spin_orbit_eV": 2.24, "dimensions_of_bonding": 3, "is_polar": false, "nearest_neighbours_Å": {"Ac–Se": 3.12, "K–Se": 3.23}, "neighbours": {"K": "8 Se (4 at 3.23 and 4 at 3.41 Å)", "Ac1": "8 Se (4 at 3.15 and 4 at 3.29 Å)", "Ac2": "8 Se at 3.12 to 3.40 Å", "Se1": "5 Ac at 3.12 to 3.40 Å and 1 K at 3.41 Å", "Se2": "5 Ac at 3.14 to 3.32 Å and 1 K at 3.23 Å"}, "lowest_mixture_of_other_formulas": [{"formula": "Ac2Se3", "space_group": "Pnma", "share_of_atoms": 0.714, "formation_energy_eV_per_atom": -2.384, "structure_is_by_analogy": true}, {"formula": "KAcSe2", "space_group": "R-3m", "share_of_atoms": 0.286, "formation_energy_eV_per_atom": -2.096, "structure_is_by_analogy": true}], "energy_above_that_mixture_meV_per_atom": -30}, "notes_on_the_results": {"notes": ["Through its 8 Se, Ac1 shares faces with 8 Ac, and corners with 8 Ac. Through its 8 Se, Ac2 shares faces with 6 Ac, edges with 4 Ac, and corners with 6 Ac. That count leaves out K.", "The relaxed crystal is itself among the listed phases, one from Alexandria.", "No moments survive from a start with parallel spins.", "The band gap is direct, at Γ."]}, "run_times": {"relaxation_and_ground_state": ["The learned potential PET-MAD, first guess at the structure, which DFT may not use (14 atoms): 20 s on 4 vCPUs (AMD EPYC).", "r²SCAN+rVV10 single point, 3 runs (14 atoms): from 36 s (3×3×3 k-mesh) to 3.7 min (3×3×3 k-mesh, spin-polarised) on 4 vCPUs, summing to 6.3 min.", "r²SCAN+rVV10 relaxation (14 atoms, 3×3×3 k-mesh, 6 steps): 1.8 min on 16 vCPUs (Intel Xeon).", "r²SCAN+rVV10 single point with band energies, 2 runs (14 atoms, 3×3×3 k-mesh): 52 s (bands at 46 k-points) and 62 s (bands at 34 k-points) on 16 vCPUs (Intel Xeon).", "r²SCAN+rVV10 single point with band energies, 2 runs (14 atoms, 3×3×3 k-mesh): 47 s (bands at 4 k-points) and 1.7 min (bands at 12 k-points) on 4 vCPUs.", "r²SCAN+rVV10+SOC single point with band energies, 2 runs (14 atoms, 3×3×3 k-mesh): 3.0 min (bands at 7 k-points) and 13 min (with a search for the band edges over many further k-points) on 16 vCPUs (Intel Xeon).", "Together these used 5.8 vCPU-hours."]}}